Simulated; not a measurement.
{"formula": "Ti4Ir2In5", "space_group": "P2/m", "property": "electric field gradients and quadrupole couplings", "method": {"name": "r²SCAN", "program": "dft", "known_error": "These runs use the DFT code's usual PAW data, as the ground state did."}, "notes": ["The gradients are for atoms at rest. Vzz is the tensor's principal value of largest size. A coupling is the size of eQVzz/h, for the isotope's tabulated quadrupole moment Q (Stone, IAEA, INDC(NDS)-0833, 2021). A site's number counts its element's sites in the structure's order.", "Spin–orbit coupling is left out, which can move the gradients at and beside Ir and In. In our tests it moved some heavy elements' by next to nothing, and Bi's in Bi₂Se₃ by over half.", "The gradients are those of the magnetic state, whose order, uneven filling of the orbitals or slight distortion can give a site a gradient or an asymmetry that the structure's symmetry forbids. Where it makes a site's atoms differ, the largest is given. An NQR line leaves out the hyperfine field of that order, which would split it."], "caution": "Some of these results are doubtful; see the notes after them.", "values": {"sites": {"Ti1": {"Vzz_1e21_V_per_m2": 2.65, "asymmetry": 0.79, "isotope": "49Ti", "quadrupole_coupling_size_MHz": 15.8, "highest_NQR_line_MHz": 3.16}, "Ti2": {"Vzz_1e21_V_per_m2": 4.59, "asymmetry": 0.63, "isotope": "49Ti", "quadrupole_coupling_size_MHz": 27.4, "highest_NQR_line_MHz": 5.63}, "Ir": {"Vzz_1e21_V_per_m2": 22.0, "asymmetry": 0.78, "Vzz_axis": "along b", "isotope": "191Ir", "quadrupole_coupling_size_MHz": 434, "highest_NQR_line_MHz": 238}, "In1": {"Vzz_1e21_V_per_m2": 16.6, "asymmetry": 0.85, "isotope": "115In", "quadrupole_coupling_size_MHz": 309, "highest_NQR_line_MHz": 48.3}, "In2": {"Vzz_1e21_V_per_m2": -12.5, "asymmetry": 0.72, "isotope": "115In", "quadrupole_coupling_size_MHz": 233, "highest_NQR_line_MHz": 37.2}, "In3": {"Vzz_1e21_V_per_m2": -9.37, "asymmetry": 0.62, "isotope": "115In", "quadrupole_coupling_size_MHz": 175, "highest_NQR_line_MHz": 28.2}}}, "structure": {"cell": {"a": 7.462, "b": 3.025, "c": 9.202, "beta": 93.66}, "sites": [["Ti", "2m", 0.2964, 0, 0.5719], ["Ti", "2m", 0.302, 0, 0.1471], ["Ir", "2n", 0.4133, 0.5, 0.3624], ["In", "1b", 0, 0.5, 0], ["In", "2n", 0.0296, 0.5, 0.3335], ["In", "2n", 0.3513, 0.5, 0.8663]], "relaxed_in": "r²SCAN", "starting_structure": "a calculated one from the Alexandria database"}, "ground_state": {"method": "r²SCAN", "program": "dft", "energy_above_hull_meV_per_atom": 33, "magnetic_order": "antiferromagnetic", "kind_of_order_is_decided_in_this_method": false}, "notes_on_the_results": {"notes": ["By Löwdin's projections in the DFT code, Ir's d orbitals hold 7.97 electrons, and dxy + dx²−y² − (dxz + dyz)/2 − dz² is +0.13, with z along the axis of Vzz. These counts move charge from anions to cations, so they compare only between sites with like neighbours, and to about 0.03 electron. A positive imbalance makes Vzz more positive, but uneven p orbitals, which aren't counted, often outweigh it.", "The gradient at Ir is less sure than the known error says.", "At Ti1, Ti2, In1, In2 and In3, a coarser mesh of k-points may change the gradient by up to a quarter, or by 0.04 × 10²¹ V/m² where it is small.", "Where the asymmetry is near 1, Vzz's sign and axis say little.", "The remaining notes are on the crystal's structure and ground state.", "The magnetic order is undecided, since the lowest states are too close to rank with confidence. Only some starts reach its moments, and DFT often gives such a metal moments that the real one lacks, so this one's may not be real."]}, "run_times": {"this_property": ["r²SCAN single point with electric field gradients (22 atoms, 480 k-points, spin-polarised): 8.3 min on 16 vCPUs (Intel Xeon).", "r²SCAN single point with electric field gradients on a coarser k-mesh as a check (22 atoms, 220 k-points, spin-polarised): 3.5 min on 16 vCPUs (Intel Xeon).", "r²SCAN single point (22 atoms, 220 k-points, spin-polarised): 4.0 min on 16 vCPUs (AMD EPYC).", "Together these used 4.2 vCPU-hours."]}}